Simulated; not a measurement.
{"property": "binding energies and charge levels of a defect pair", "host": "wurtzite AlN", "formula": "AlN", "space_group": "P6_3mc", "defect": "Ga on a site of Al next to a vacancy of Al", "symbol": "Ga_Al–v_Al", "method": "The defects' values and the gaps are calculated by DFT, and not measured. The main ones are the hybrid HSE06's, with PBE0's and r²SCAN's beside them where those were obtained. The program is the DFT code (and for some runs version 0.2.0), a plane-wave PAW code, at 420 eV, with one mean-value k-point in each supercell. In every functional the cell is held at r²SCAN's lattice, and the host's sites and the distances between them are r²SCAN's. At each charge r²SCAN relaxed many starts in the small cell (sites, bonds made or broken, spins and random moves), and the best of those in the main cell. HSE06 then relaxed the best few at the charges that might be stable, with further starts where a carrier might settle on one atom. PBE0, whose gap is wider, relaxed HSE06's lowest states again. Charged cells have Kumagai and Oba's correction (Phys. Rev. B 89, 195205), by our own code, with the static permittivity. Band edges are the perfect crystal's in the same functional, a hybrid's from a coarse mesh plus r²SCAN's change to a fine one, and they aren't shifted to the measured gap. As a check of the size, r²SCAN's lowest structures were relaxed again in the large cell. There is no spin–orbit coupling, dispersion term or vibrational energy. Each run's spin is collinear and fixed. Open shells with no net spin were tried only on dangling bonds in a covalent crystal, or where some moments had turned over by themselves. Holes on separate anions were mostly tried only with parallel spins, so their net spin is undecided.", "known_error": "Against 60 measured levels of pairs, most of them in Si and none a deep one in an oxide, this method's HSE06 missed by 0.09 eV on average and by at most 0.42, so close levels or spins may be in the wrong order, and 14 of the 60 came out metastable or at or beyond a band's edge. Against 18 measured binding energies HSE06 missed by 0.21 eV on average and by at most 0.74, nearly always binding too strongly. Other functionals' values weren't checked against measurements. Levels in wide-gap oxides and nitrides are probably less sure, since they move with the share of exact exchange. The large cell moved about 95% of r²SCAN's levels and bindings by 0.09 eV or less, though it tends to move a layered host's further. Searching 61 defects again, with three times the random moves, found a lower state in HSE06 for 5 of them, by 0.2 to 0.5 eV, and at 7 of 183 stable charges.", "definitions": "The two parts are nearest neighbours of their kinds of site, and an interstitial lies beside its partner or on an atom beside it. A binding energy is the separate parts' energy less the pair's, so it's positive where they attract. At a fixed charge the parts share it in the cheapest way that their counted states allow, which may leave a hole (h⁺) or an electron (e⁻) to the crystal. At a given Fermi level each has its own stable charge, and electrons come and go at that level. A neutral defect is the lowest of its neutral state and its charged ones with their carriers given to the crystal, at the band's edge or self-trapped. Each charge has the lowest sites, shape and spin that were found for it, so a level may join states on unlike sites. Levels are thermodynamic. Stable charges, structures and unlabelled values are HSE06's. A level at or just beyond an edge is of a localised state, and may lie inside the real gap, above all where HSE06's is too narrow. Another functional's values are for the same charges, from its own valence band, and may lie outside its own gap. They're left out where no such state was obtained in it, or its lowest isn't counted. A state isn't counted if a carrier has over 30% of its weight spread on the far half of the atoms, so shallow, hydrogen-like levels are missing, and such a donor or acceptor shows as charged across the gap. Nor is one in which the host breaks down at an extreme charge, by joining its anions with more holes than the parts bring or by further atoms leaving their sites, though most that have a milder charge's shape do count, as do most pairs with v_O at +2. Such states weren't searched in full. A state's energy is its cell's less the perfect cell's, with its electrons exchanged at the valence band's top and no reservoir for its atoms. Its nearest atoms are in Å from its middle. An atom's moment is the spin in its share of the cell, which can be a neighbour's dangling bond's. A small v is a vacancy.", "notes_with_values_in_HSE06_unless_they_name_another_method": ["Some of these results are doubtful; see the notes after them."], "band_gap_eV": {"HSE06": 5.6, "PBE0": 6.32, "r2SCAN": 4.88}, "binding_energies": {"at_fixed_charge": [{"reaction": "Ga_Al(0) + v_Al(+1) → Ga_Al–v_Al(+1)", "binding_eV": {"HSE06": 0.01, "PBE0": 0.01, "r2SCAN": 0.02, "r2SCAN_in_the_large_cell": 0.02}}, {"reaction": "Ga_Al(0) + v_Al(0) → Ga_Al–v_Al(0)", "binding_eV": {"HSE06": 0.01, "PBE0": 0.01, "r2SCAN": 0.01, "r2SCAN_in_the_large_cell": 0.01}}, {"reaction": "Ga_Al(0) + v_Al(-1) → Ga_Al–v_Al(-1)", "binding_eV": {"HSE06": 0.03, "PBE0": 0.04, "r2SCAN": 0.0, "r2SCAN_in_the_large_cell": 0.0}}, {"reaction": "Ga_Al(0) + v_Al(-2) → Ga_Al–v_Al(-2)", "binding_eV": {"HSE06": 0.02, "PBE0": 0.02, "r2SCAN": 0.01, "r2SCAN_in_the_large_cell": 0.05}}, {"reaction": "Ga_Al(0) + v_Al(-3) → Ga_Al–v_Al(-3)", "binding_eV": {"HSE06": 0.0, "PBE0": 0.0, "r2SCAN": -0.01, "r2SCAN_in_the_large_cell": -0.01}}], "by_fermi_level_in_HSE06": [{"fermi_level": "the valence band's top", "reaction": "Ga_Al(0) + v_Al(+1) → Ga_Al–v_Al(+1)", "binding_eV": {"HSE06": 0.01}}, {"fermi_level": "mid-gap", "reaction": "Ga_Al(0) + v_Al(-2) → Ga_Al–v_Al(-2)", "binding_eV": {"HSE06": 0.02}}, {"fermi_level": "the conduction band's bottom", "reaction": "Ga_Al(0) + v_Al(-3) → Ga_Al–v_Al(-3)", "binding_eV": {"HSE06": 0.0}}], "between_neutral_defects_in_HSE06": {"binding_eV": {"HSE06": 0.01}, "with_their_carriers_in_the_crystal": []}, "further_apart_in_r2SCAN": {"charge": -3, "about": "Some pairings beyond nearest neighbours, on the nearest pair's kinds of site, each relaxed once at its spin, with no search. A negative energy means that it's bound more strongly.", "pairings": [{"sites_apart_Å": 4.37, "energy_above_the_nearest_pair_eV": {"r2SCAN": -0.02}}, {"sites_apart_Å": 4.37, "energy_above_the_nearest_pair_eV": {"r2SCAN": 0.0}}, {"sites_apart_Å": 4.37, "energy_above_the_nearest_pair_eV": {"r2SCAN": 0.01}}]}}, "stable_charges_in_HSE06": [1, 0, -1, -2, -3], "charge_transition_levels": [{"transition": "(+1/0)", "above_valence_band_eV": {"HSE06": 1.02, "PBE0": 1.42, "r2SCAN": 0.34, "r2SCAN_in_the_large_cell": 0.36}, "below_conduction_band_in_HSE06_eV": 4.58}, {"transition": "(0/-1)", "above_valence_band_eV": {"HSE06": 2.0, "PBE0": 2.36, "r2SCAN": 1.51, "r2SCAN_in_the_large_cell": 1.52}, "below_conduction_band_in_HSE06_eV": 3.6}, {"transition": "(-1/-2)", "above_valence_band_eV": {"HSE06": 2.42, "PBE0": 2.79, "r2SCAN": 1.93, "r2SCAN_in_the_large_cell": 1.92}, "below_conduction_band_in_HSE06_eV": 3.18}, {"transition": "(-2/-3)", "above_valence_band_eV": {"HSE06": 2.86, "PBE0": 3.24, "r2SCAN": 2.4, "r2SCAN_in_the_large_cell": 2.39}, "below_conduction_band_in_HSE06_eV": 2.74}], "parts_alone": {"Ga_Al": {"stable_charges_in_HSE06": [0], "charge_transition_levels": []}, "v_Al": {"stable_charges_in_HSE06": [1, 0, -1, -2, -3], "charge_transition_levels": [{"transition": "(+1/0)", "above_valence_band_eV": {"HSE06": 1.01, "PBE0": 1.41, "r2SCAN": 0.33, "r2SCAN_in_the_large_cell": 0.35}, "below_conduction_band_in_HSE06_eV": 4.59}, {"transition": "(0/-1)", "above_valence_band_eV": {"HSE06": 2.03, "PBE0": 2.39, "r2SCAN": 1.5, "r2SCAN_in_the_large_cell": 1.51}, "below_conduction_band_in_HSE06_eV": 3.57}, {"transition": "(-1/-2)", "above_valence_band_eV": {"HSE06": 2.4, "PBE0": 2.77, "r2SCAN": 1.94, "r2SCAN_in_the_large_cell": 1.96}, "below_conduction_band_in_HSE06_eV": 3.2}, {"transition": "(-2/-3)", "above_valence_band_eV": {"HSE06": 2.85, "PBE0": 3.22, "r2SCAN": 2.38, "r2SCAN_in_the_large_cell": 2.34}, "below_conduction_band_in_HSE06_eV": 2.75}]}}, "states": [{"method": "HSE06", "charge": 3, "stable_for_fermi_levels_eV": null, "net_spin_μB": 2, "structure": "One Ga lies on a 4-fold site of Al, with 4 N at 1.89 to 2.18 Å. A 4-fold site of Al is empty, 3.24 Å from the Ga. Of the host's other atoms, these have drawn together: N–N from 3.11 to 1.42 Å. Of the host's other atoms, these have drawn apart: N–Al from 1.89 to 3.06 Å. Its largest moments, in μB, are 0.84 on N, 0.84 on N, -0.81 on N, 0.41 on N and 0.33 on N. With opposed moments it may be a broken-symmetry stand-in, in which case the true spin state and the gaps to other spins may differ.", "energy_eV": {"HSE06": -2695.612}, "of_which_Kumagai_Oba_correction_eV": 1.473}, {"method": "HSE06", "charge": 2, "stable_for_fermi_levels_eV": null, "net_spin_μB": 3, "structure": "One Ga lies on a 4-fold site of Al, with 4 N at 1.90 to 2.02 Å. A 4-fold site of Al is empty, 3.06 Å from the Ga. Of the host's other atoms, these have drawn together: N–N from 3.11 to 1.39 Å. Of the host's other atoms, these have drawn apart: Al–N from 1.89 to 3.00 Å and Al–N from 1.89 to 3.07 Å. Its largest moments, in μB, are 0.85 on N, 0.82 on N, 0.47 on N and 0.43 on N.", "energy_eV": {"HSE06": -2696.332}, "of_which_Kumagai_Oba_correction_eV": 0.593}, {"method": "HSE06", "charge": 1, "stable_for_fermi_levels_eV": [0.0, 1.02], "net_spin_μB": 0, "structure": "One Ga lies on a 4-fold site of Al, with 4 N at 1.92 to 1.95 Å. A 4-fold site of Al is empty, 3.11 Å from the Ga. Its largest moments, in μB, are 0.84 on N, -0.84 on N, 0.84 on N and -0.82 on N. With opposed moments it may be a broken-symmetry stand-in, in which case the true spin state and the gaps to other spins may differ.", "energy_eV": {"HSE06": -2696.958}, "of_which_Kumagai_Oba_correction_eV": 0.126, "nearest_atoms": ["Ga 0.80 -0.46 1.25", "N 2.35 0.49 0.64", "N 0.75 -2.28 0.64", "N -0.84 0.48 0.87", "N 0.76 -0.44 3.20", "N -2.56 -0.55 -1.92", "N -0.80 2.50 -1.92", "N 0.97 -0.56 -1.92"], "next_state_found": {"method": "HSE06", "higher_by_eV": {"HSE06": 0.0}, "net_spin_μB": 2, "structure": "One Ga lies on a 4-fold site of Al, with 4 N at 1.92 to 1.95 Å. A 4-fold site of Al is empty, 3.10 Å from the Ga. Its largest moments, in μB, are 0.85 on N, 0.85 on N, 0.85 on N and -0.81 on N. With opposed moments it may be a broken-symmetry stand-in, in which case the true spin state and the gaps to other spins may differ."}}, {"method": "HSE06", "charge": 0, "stable_for_fermi_levels_eV": [1.02, 2.0], "net_spin_μB": 3, "structure": "One Ga lies on a 4-fold site of Al, with 4 N at 1.92 to 1.95 Å. A 4-fold site of Al is empty, 3.06 Å from the Ga. Its largest moments, in μB, are 0.71 on N, 0.70 on N, 0.69 on N and 0.56 on N.", "energy_eV": {"HSE06": -2695.939}, "of_which_Kumagai_Oba_correction_eV": 0, "nearest_atoms": ["Ga -0.77 0.44 -1.24", "N -0.95 0.55 0.66", "N 0.81 -0.47 -1.86", "N -2.37 -0.47 -1.86", "N -0.78 2.29 -1.85", "N 0.77 -0.44 3.32", "N 2.49 0.55 0.60", "N 0.77 -2.44 0.59"], "next_state_found": {"method": "HSE06", "higher_by_eV": {"HSE06": 0.12}, "net_spin_μB": 1, "structure": "One Ga lies on a 4-fold site of Al, with 4 N at 1.92 to 1.94 Å. A 4-fold site of Al is empty, 3.08 Å from the Ga. Its largest moments, in μB, are -0.84 on N, 0.79 on N, 0.79 on N and 0.16 on N. With opposed moments it may be a broken-symmetry stand-in, in which case the true spin state and the gaps to other spins may differ."}}, {"method": "HSE06", "charge": -1, "stable_for_fermi_levels_eV": [2.0, 2.42], "net_spin_μB": 2, "structure": "One Ga lies on a 4-fold site of Al, with 4 N at 1.91 to 1.95 Å. A 4-fold site of Al is empty, 3.07 Å from the Ga. Its largest moments, in μB, are 0.81 on N and 0.81 on N.", "energy_eV": {"HSE06": -2693.938}, "of_which_Kumagai_Oba_correction_eV": 0.268, "nearest_atoms": ["Ga -0.76 0.44 -1.25", "N 0.81 -0.47 -1.85", "N -1.00 0.57 0.65", "N -0.78 2.29 -1.85", "N -2.38 -0.47 -1.85", "N 2.45 0.53 0.62", "N 0.74 -0.46 3.38", "N 0.76 -2.49 0.58"]}, {"method": "HSE06", "charge": -2, "stable_for_fermi_levels_eV": [2.42, 2.86], "net_spin_μB": 1, "structure": "One Ga lies on a 4-fold site of Al, with 4 N at 1.91 to 1.95 Å. A 4-fold site of Al is empty, 3.06 Å from the Ga. Its largest moments, in μB, are 0.82 on N.", "energy_eV": {"HSE06": -2691.517}, "of_which_Kumagai_Oba_correction_eV": 0.957, "nearest_atoms": ["Ga -0.76 -0.44 -1.25", "N 0.81 0.47 -1.85", "N -1.01 -0.58 0.64", "N -2.38 0.46 -1.85", "N -0.79 -2.30 -1.85", "N 0.74 2.42 0.62", "N 2.46 -0.57 0.62", "N 0.74 0.43 3.49"], "next_state_found": {"method": "HSE06", "higher_by_eV": {"HSE06": 0.1}, "net_spin_μB": 1, "structure": "One Ga lies on a 4-fold site of Al, with 4 N at 1.86 to 1.99 Å. A 4-fold site of Al is empty, 2.95 Å from the Ga. Its largest moments, in μB, are 0.77 on N."}}, {"method": "HSE06", "charge": -3, "stable_for_fermi_levels_eV": [2.86, 5.6], "net_spin_μB": 0, "structure": "One Ga lies on a 4-fold site of Al, with 4 N at 1.85 to 1.99 Å. A 4-fold site of Al is empty, 2.96 Å from the Ga.", "energy_eV": {"HSE06": -2688.657}, "of_which_Kumagai_Oba_correction_eV": 1.967, "nearest_atoms": ["Ga -0.76 -0.44 -1.19", "N -0.95 -0.55 0.64", "N 0.81 0.47 -1.91", "N -2.38 0.46 -1.91", "N -0.78 -2.30 -1.91", "N 2.49 -0.57 0.55", "N 0.76 2.45 0.55", "N 0.76 0.44 3.57"], "next_state_found": {"method": "HSE06", "higher_by_eV": {"HSE06": 0.08}, "net_spin_μB": 0, "structure": "One Ga lies on a 4-fold site of Al, with 4 N at 1.84 to 2.02 Å. A 4-fold site of Al is empty, 3.05 Å from the Ga."}}], "search": {"charges_tried": [-5, -4, -3, -2, -1, 0, 1, 2, 3], "r2SCAN_relaxations_in_the_small_cell": 532, "r2SCAN_relaxations_in_the_main_cell": 56, "HSE06_relaxations": 21}, "host_crystal": {"lattice": "relaxed in r²SCAN", "primitive_cell_Å": ["3.1066 0.0000 0.0000", "-1.5533 2.6904 0.0000", "0.0000 0.0000 4.9785"], "atoms_Å": ["Al 0.0000 1.7936 0.0010", "Al 1.5533 0.8968 2.4902", "N 0.0000 1.7936 1.9008", "N 1.5533 0.8968 4.3900"], "static_permittivity_in_r2SCAN_xx_yy_zz": [7.7, 7.7, 9.1], "supercells": {"small": {"atoms": 72, "nearest_image_Å": 9.6}, "main": {"atoms": 160, "nearest_image_Å": 12.4, "matrix": [[-4, 0, 0], [1, -2, 2], [2, 5, 0]], "k_point": [0.188, 0.145, 0.25]}, "large": {"atoms": 320, "nearest_image_Å": 15.9}}}, "notes_on_the_results": {"notes_with_values_in_HSE06_unless_they_name_another_method": ["Ga_Al–v_Al(+1) has another spin within 0.1 eV, so its spin is undecided.", "In r²SCAN, at some Fermi levels, the atoms of Ga_Al–v_Al are lower as another defect of charge +3, which isn't counted. There: One N lies on a 4-fold site of Al, with 3 N at 1.57 to 1.59 Å. One Ga lies 0.44 Å from a 4-fold site of Al, with 3 N at 1.86 Å. A 4-fold site of N is empty, 2.01 Å from the N and 2.34 Å from the Ga. Those two atoms are 3.55 Å apart.", "Ga_Al–v_Al(+3) has a state in which atoms of the host have joined or left their sites to take the further holes, which isn't counted. It would lie under the less positive charges for a Fermi level below 0.12 eV.", "v_Al(+1) has another spin within 0.1 eV, so its spin is undecided.", "In r²SCAN, at some Fermi levels, the atoms of v_Al are lower as another defect of charge +3, which isn't counted. There: One N lies on a 4-fold site of Al, with 3 N at 1.57 to 1.58 Å. A 4-fold site of N is empty, 2.01 Å from the N. Of the host's other atoms, these have drawn together: Al–N from 3.08 to 2.26 Å."]}, "run_times": ["search of many r²SCAN relaxations, four at a time, in the small cell, 13 runs (71 to 72 atoms): 418 to 1,619 s each on 16 vCPUs (AMD EPYC).", "r²SCAN relaxation, in the main cell, 60 runs: 26 to 170 s each on 8 vCPUs (AMD EPYC, Intel Xeon).", "HSE06 band edges, in the primitive cell (4 atoms): 8 s on 32 vCPUs (AMD EPYC).", "r²SCAN band edges, in the primitive cell, 2 runs (4 atoms): 6 to 10 s each on 32 vCPUs (AMD EPYC).", "HSE06 relaxation, in the main cell, 22 runs: 5 to 11 s each on one H100.", "r²SCAN relaxation, in the large cell: 29 s on 32 vCPUs (AMD EPYC).", "r²SCAN relaxation, in the large cell, 5 runs: 6 to 10 s each on one H100.", "PBE0 relaxation, in the main cell, 6 runs: 4 to 8 s each on one H100.", "PBE0 band edges, in the primitive cell (4 atoms): 9 s on 32 vCPUs (AMD EPYC)."]}